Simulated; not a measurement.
{"formula": "CuVF6", "space_group": "I4/mmm", "property": "refractive index and optical absorption", "method": {"name": "r²SCAN by independent particles, moved to HSE06's gap, without excitons, local fields, phonons or spin–orbit coupling", "program": "dft", "known_error": "We have no test on magnets, and in our tests on 54 other crystals with direct gaps over 1.2 eV, it missed the refractive index measured below the gap by 3% on average."}, "notes": ["HSE06 can hold up moments and open a false gap in a compound that is really a metal, as many with one d electron or a mixed valence are.", "The onsets share the error of HSE06's gap. In our tests on 44 magnetic insulators of 3d metals, HSE06 missed the measured gap, mostly an edge of absorption, by 0.7 eV on average, and was usually too wide.", "The remaining notes are on the crystal's structure and ground state.", "r²SCAN can choose the wrong magnetic order, or give one to a crystal that really has none."], "caution": "Some of these results are doubtful; see the notes after them.", "structure": {"cell": {"a": 5.343, "c": 8.087}, "sites": [["Cu", "2a", 0, 0, 0], ["V", "2b", 0, 0, 0.5], ["F", "4e", 0, 0, 0.2803], ["F", "8h", 0.2509, 0.2509, 0]], "relaxed_in": "r²SCAN", "starting_structure": "a calculated one from the Open Quantum Materials Database"}, "values": {"refractive_index_at_long_wavelengths": 1.54, "electronic_permittivity": 2.38, "refractive_index_at_589_nm": 1.56, "refractive_index_at_589_nm_by_polarisation": {"across c": 1.55, "along c": 1.6}, "birefringence_at_long_wavelengths": 0.051, "birefringence_at_589_nm": 0.05, "abbe_number": 35, "onset_of_direct_absorption_at_1_per_μm_eV": 3.64, "onset_above_band_gap_eV": 0.18, "onset_of_direct_absorption_at_10_per_μm_eV": 5.84, "direct_absorption_at_589_nm_per_μm": 0, "efficiency_of_an_ideal_solar_cell_0.5_μm_thick_by_direct_absorption_percent": 0.7}, "ground_state": {"method": "r²SCAN", "program": "dft", "energy_above_hull_meV_per_atom": 35, "magnetic_order": "ferrimagnetic"}, "notes_on_the_results": {"notes": ["Every transition is moved up by 3.10 eV, which makes the least direct gap 3.47 eV, as in HSE06. That is also its band gap.", "The transition across r²SCAN's least direct gap, at Γ, is forbidden or nearly so: its Kane energy 2|p|²/m is under 0.01 eV. No transition at that point up to 3.0 eV higher has a mean Kane energy of 1 eV.", "Some polarisation reaches 1 per μm at 3.57 eV, but from 3.91 to 4.25 eV none does, and only at 4.27 eV do they all. By axis, it is first reached at 3.57 eV across c and 4.25 eV along c.", "Up to 10 eV, the mean ε₂, smoothed, has 5 peaks, of which the lowest in energy and the most prominent are 0.46 at 4.7 eV, 1.9 at 5.9 eV, 3.1 at 8.0 eV and 3.6 at 9.0 eV.", "The shift exceeds the gap that it corrects, so the strength of the absorption near the edge is uncertain. Where that absorption is strong, the index is uncertain too, even at long wavelengths. In a magnet one shift for all transitions is crude, and those within an ion's own shell, which colour many such crystals, are missing.", "A weaker band lies below the main absorption, and the onset at 1 per μm may be either's.", "The remaining notes are on the crystal's structure and ground state.", "The crystal's relaxation began in space group Fm-3m with 8 atoms in the primitive cell, and didn't keep that symmetry.", "The crystal lies 35 meV per atom above another structure of this formula, one from OQMD in space group P-1.", "Without a U, the gap in r²SCAN of a compound with moments on an open d shell can be several times too narrow."]}, "run_times": {"this_property": ["HSE06 single point with band energies (8 atoms, 75 k-points, bands at 4 k-points, spin-polarised): 88 s on 16 vCPUs (AMD EPYC).", "r²SCAN single point with independent-particle optics, 2 runs (8 atoms, 7×7×7 k-mesh, spin-polarised): 37 s (1 k-point for the optics, 15 empty bands) and 3.4 min (31 empty bands) on 4 vCPUs (AMD EPYC).", "Together these used 39 vCPU-minutes."]}}